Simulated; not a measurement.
{"formula": "Ti6Rh7Ga16", "space_group": "Fm-3m", "property": "phonon-limited electrical resistivity", "method": {"name": "An attempt at harmonic phonons and their coupling to the electrons by linear response in r²SCAN, without spin–orbit coupling", "program": "dft", "known_error": "In our tests, several metals that have been made had an imaginary phonon in PBEsol, and of the 48 that didn't, three had one in r²SCAN."}, "values": {"resistivity_300K_microohm_cm": null}, "structure": {"cell": {"a": 12.072}, "sites": [["Ti", "24e", 0.3112, 0, 0], ["Rh", "4a", 0, 0, 0], ["Rh", "24d", 0, 0.25, 0.25], ["Ga", "32f", 0.1226, 0.1226, 0.1226], ["Ga", "32f", 0.3494, 0.3494, 0.3494]], "relaxed_in": "r²SCAN", "starting_structure": "a calculated one from the Materials Project"}, "ground_state": {"method": "r²SCAN", "program": "dft", "energy_above_hull_meV_per_atom": 64, "magnetic_order": "none"}, "notes_on_the_results": {"notes": ["No value is given. In r²SCAN it has an imaginary harmonic phonon, of 4.5i meV at Γ. The crystal may distort, or be held by its atoms' own motion, or the functional may be wrong. A mode this small can also come from too few k-points. Over the two modes of that frequency, Ti has 98% of the atoms' mean square displacement. Of the mean square motion between Ti and its nearest neighbours (Ga), 2% is along the bonds and the rest across them. The run stops at the first phonon past about 2.5i meV, so any that it hadn't reached may be more strongly imaginary."]}, "run_times": {"this_property": ["r²SCAN single point, 2 runs (29 atoms): 10 s (3×3×3 k-mesh) and 18 s (6×6×6 k-mesh) on 4 vCPUs.", "r²SCAN relaxation (29 atoms, 5×5×5 k-mesh, 2 steps): 8 s on 16 vCPUs (AMD EPYC).", "r²SCAN DFPT electron–phonon coupling with its ground state, Boltzmann resistivity and Eliashberg equations, stopped early after an imaginary phonon (29 atoms, 108 k-points, 4-point q-mesh): 21 min on 60 vCPUs (AMD EPYC).", "Together these used 21 vCPU-hours."]}}